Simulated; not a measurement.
{"formula": "CdMnSnS4", "space_group": "Imma", "property": "magnetic ground state among collinear orders", "method": {"name": "r²SCAN", "program": "dft", "known_error": "On metals of V to Ni other than oxides and halides in our tests, it told rightly whether a magnet has a net moment or is an antiferromagnet in 82 of 96, made strong magnets' net moments 14% too large on average, and gave moments to 13 of 22 that have no magnetic order. Its competing phases and elements may have used any of our builds. Put on one zero, their energies agreed within 0.13 meV per atom in nine of ten, but about one magnetic run in fifty ended in another state."}, "notes": ["The moments are spins alone, and a site's is that within a sphere whose radius is about 0.4 of its atom's shortest bond.", "A label such as S1 counts that element's sites, in the structure's order.", "The values with spin–orbit coupling rest on a further run, with no atom moved and the spins started along c. All the others leave it out.", "Plain r²SCAN's moments in the antiferromagnetic metals that we tested were about right where the measured ones are large, but 1 to 2 μB too high where those are about 2 μB or less. Plain r²SCAN also gives moments, small or large, to many metals that have no magnetic order."], "caution": "Some of these results are doubtful; see the notes after them.", "values": {"magnetic_order": "antiferromagnetic", "kind_of_order_is_decided_in_this_method": true, "net_moment_μB_per_formula_unit": 0.0, "site_moments_μB": {"Mn": [4.34, -4.34], "S1": [0.04, -0.04]}, "with_spin_orbit": {"sizes_of_spin_moments_μB": {"Mn": 4.33}}, "without_it_on_the_same_k_points": {"sizes_of_spin_moments_μB": {"Mn": 4.33}}, "list_of_orders": [{"order": "the ground state's order (spins opposed in none of the Mn–Mn pairs at 3.77 Å and all at 6.60 Å)", "energy_meV_per_magnetic_atom": -12.9}, {"order": "spins opposed in all of the Mn–Mn pairs at 3.77 Å and none at 6.60 Å", "energy_meV_per_magnetic_atom": -12.3}, {"order": "spins opposed in half of the Mn–Mn pairs at 3.77 Å and half at 6.60 Å", "energy_meV_per_magnetic_atom": -10.6}, {"order": "spins opposed in none of the Mn–Mn pairs at 3.77 Å and half at 6.60 Å", "energy_meV_per_magnetic_atom": -9.7}, {"order": "parallel spins", "energy_meV_per_magnetic_atom": 0}]}, "structure": {"cell": {"a": 7.545, "b": 7.7, "c": 10.722}, "sites": [["Cd", "4e", 0, 0.25, 0.6456], ["Mn", "4c", 0.25, 0.25, 0.25], ["Sn", "4a", 0, 0, 0], ["S", "8h", 0, 0.0271, 0.2347], ["S", "8i", 0.2344, 0.25, 0.0065]], "relaxed_in": "r²SCAN", "starting_structure": "a calculated one from the Alexandria database"}, "ground_state": {"method": "r²SCAN", "program": "dft", "energy_above_hull_meV_per_atom": 17}, "notes_on_the_results": {"notes": ["By their coarse meshes of k-points, the list's energies can be several meV off.", "Spins are parallel out to 3.77 Å, and opposed in all of the Mn–Mn pairs at 6.60 Å and in none at 7.55 Å. The spins form alternating (001) layers, 5.4 Å apart.", "This is the lowest state found from seven collinear starts. The list's distances and energies, per Mn, are from rougher runs with fewer k-points, on the structure relaxed from parallel spins. With the full k-points, and relaxed only where that promised a gain, this state lies 12.8 meV per Mn below parallel spins. Relaxing this order promised next to no gain, so its structure is the one to which the parallel start relaxed. The list leaves out further states, from −9.2 up.", "The ground state's bands, in r²SCAN, touch or overlap only slightly, and that functional can close a real gap."]}}